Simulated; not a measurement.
{"formula": "Ca2RhPt2", "space_group": "Immm", "property": "orbital make-up of the electronic states", "method": {"name": "r²SCAN, with Löwdin's projections of the states", "program": "our DFT code", "known_error": "In our tests on 61 crystals, our DFT code and VASP agreed within 0.05 eV on a centre and 1 point on a share nine times in ten, but another choice of orbitals often changes a share by 10 to 60% of itself, and typically moves a centre by 0.1 eV, or by 0.3 for an early metal's d and 0.7 for a metal's p."}, "notes": ["Our DFT code projects the states on free atoms' orbitals, made orthogonal by Löwdin's method, and our own script averages over energy, so counts and shares are approximate.", "A shell's centre is the mean energy of the middle 80% of its filled states, over all its element's atoms, and its marks are the means around their 10% and 90% points. Its count includes its share of the bonds, so a formally empty shell has one too.", "Energies are from the Fermi level, and states are counted down to −12 eV. A shell may have gaps between its marks, so its centre is a mean and needn't be a level. Weight in a distant band can pull a mark far out, and the centre too.", "Densities of states are of both spins, and are converged to about 5%, except beside narrow peaks and in dips. Those at the Fermi level are averaged over about 0.1 eV, so beside a steep edge they take in its tail.", "The rest of the states lies in shells that aren't named, such as most elements' outer s, or in no orbital, as between the atoms. Most metals' empty p shells aren't projected on, so their neighbours' counts and shares take in part of that weight.", "The empty d shell of Ca is projected on for the shares, and not for the counts.", "The d shell of Ca is wide enough to take in part of the neighbours' states, so its weight at the Fermi level can be too high.", "These states are calculated without spin–orbit coupling, which would split Pt 5d."], "structure": {"cell": {"a": 4.504, "b": 5.294, "c": 8.667}, "sites": [["Ca", "4i", 0, 0, 0.3025], ["Rh", "2b", 0, 0.5, 0.5], ["Pt", "4g", 0, 0.2545, 0]], "relaxed_in": "r²SCAN", "starting_structure": "a calculated one from the Alexandria database"}, "values": {"filled_shells": {"Rh 4d": {"electrons_per_atom": 8.6, "centre_eV": -1.74, "lower_mark_eV": -4.2, "upper_mark_eV": -0.5}, "Pt 5d": {"electrons_per_atom": 9.2, "centre_eV": -3.13, "lower_mark_eV": -4.7, "upper_mark_eV": -1.1}}, "states_at_the_fermi_level_per_eV_per_atom": 0.33, "mean_states_per_eV_per_atom_in_ranges_from_the_fermi_level": {"−1.5 to 0 eV": 1.16, "−0.3 to 0 eV": 0.52, "0 to 0.3 eV": 0.37, "0 to 1.5 eV": 0.42}, "shares_at_the_fermi_level_percent": {"Rh 4d": 33, "Pt 5d": 29, "Ca 3d": 13, "the rest": 25}, "states_at_the_fermi_level_per_eV_per_atom_of_its_element": {"Ca 3d": 0.1, "Rh 4d": 0.54, "Pt 5d": 0.24}}, "ground_state": {"method": "r²SCAN", "program": "our DFT code", "energy_above_hull_meV_per_atom": 48, "magnetic_order": "none"}, "notes_on_the_results": {"notes": ["Within 1.5 eV of the Fermi level the density of states, per eV and atom and averaged over about 0.1 eV, is highest (1.58) at −1.35 eV. It stays above half of that from −1.88 to −0.28 eV, which reaches beyond those 1.5 eV. Within 1.5 eV of the Fermi level it is lowest (0.30) at +0.60 eV."]}, "run_times": {"this_property": ["Our DFT code, r²SCAN single point with density of states, 2 runs (5 atoms, 9×9×9 k-mesh, 17×17×17 k-mesh for the density of states): 19 s each on 16 vCPUs (AMD EPYC).", "Of these, the runs added for the analysis of the shells (methods run: r²SCAN) used 5.1 vCPU-minutes.", "Of these, the runs added for the analysis of the Fermi level (methods run: r²SCAN) used 5.1 vCPU-minutes.", "A calculation may also rest on runs that weren't added for it."]}}